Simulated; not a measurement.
{"formula": "MnTaO4", "space_group": "P-1", "property": "Bader charges", "method": {"name": "r²SCAN+U (U = 1.7 eV on Mn), with Bader's analysis of the density", "program": "our DFT code", "known_error": "In our tests on over 100 crystals, our DFT code's and VASP's mean charges of an element differed by 0.01 e in the median, and by about 0.3 e at most, in perchlorates, where our DFT code's match a calculation with all the electrons."}, "notes": ["Sites are numbered by element in the order of the structure's list, and are given only where an element's atoms differ by 0.05 e or more.", "A Bader charge is not an oxidation state: in a salt it's usually smaller, and in an alloy it also counts how the atoms share the space.", "Our own script averages the atoms' charges, and gives any maximum of the density on a bond between two like atoms of a non-metal or metalloid to those atoms.", "The values leave out spin–orbit coupling.", "The remaining notes are on the crystal's structure and ground state.", "In our tests on oxides, the gap in r²SCAN with a U missed measured ones by 0.5 eV on average, and was about as often too wide as too narrow.", "r²SCAN+U can choose the wrong magnetic order, or give one to a crystal that really has none."], "values": {"mean_charges_e": {"Mn": 1.9, "Ta": 3.02, "O": -1.23}, "charges_of_unlike_sites_e": {"O1": -1.21, "O2": -1.21, "O3": -1.26, "O4": -1.24}, "mean_basin_volumes_Å3": {"Mn": 8.0, "Ta": 9.1, "O": 12.3}}, "structure": {"cell": {"a": 4.668, "b": 5.002, "c": 5.707, "alpha": 87.1, "beta": 85.89, "gamma": 88.27}, "sites": [["Mn", "2i", 0.0005, 0.2466, 0.3441], ["Ta", "2i", 0.4879, 0.2529, 0.8309], ["O", "2i", 0.2267, 0.9168, 0.388], ["O", "2i", 0.2323, 0.4354, 0.6327], ["O", "2i", 0.2748, 0.4205, 0.1206], ["O", "2i", 0.2801, 0.933, 0.8966]], "relaxed_in": "r²SCAN+U (U = 1.7 eV on Mn)", "starting_structure": "a calculated one from the Materials Project"}, "ground_state": {"method": "r²SCAN+U", "program": "our DFT code", "energy_above_hull_meV_per_atom": 0, "magnetic_order": "antiferromagnetic"}, "run_times": {"this_property": ["Our DFT code, r²SCAN+U single point with Bader charges (24 atoms, 144 k-points, spin-polarised): 42 s on 16 vCPUs (AMD EPYC)."]}}